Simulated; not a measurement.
{"series": "H replaced by F (3/2 for each (1×1) cell), on H-ended (110) faces of the class: group IV", "what_changes": "the material, and with it the slab's cell and thickness", "about": "These values are gathered from the members' own records, and the series may have further members that aren't given here. A pair of members is compared in the methods that have both. The methods disagree on it if two put it in opposite orders, each by more than any stated margin, and it's otherwise too close to tell if one is within that margin. Signs are counted likewise. A percentage is null where the mean size is within the margin. Agreement between methods doesn't show that they're right.", "quantities": [{"quantity": "the mean energy of H(surface) + HF(g) → F(surface) + H₂(g), in eV", "methods_and_checks": ["r²SCAN+rVV10, on the lowest structures that a search on learned potentials and DFT's relaxations found. A mean or a change counts from the starting surface. RPBE, rev-vdW-DF2 and HSE06 are single points on the r²SCAN+rVV10 structures and lattice, and of those only rev-vdW-DF2 has dispersion. The cell keeps the untreated lattice, so a modified layer can be strained. Energies have no zero-point, thermal or spin–orbit terms, and none is a barrier. Against measurements, r²SCAN+rVV10 overbound atoms on metals by a mean 12% of their bonds (28% for halogens), where RPBE erred by 5%, and its shifts of levels were off by 38%. Both missed our marks. No binding energy was checked on a semiconductor."], "members": [{"member": "Ge(110), with one H on each top Ge atom, at 6.6 per nm²", "note": "The added atoms lie on the surface, and break none of its back bonds.", "r²SCAN+rVV10": -0.32, "RPBE": -0.23, "rev-vdW-DF2": -0.34, "HSE06": -0.11}, {"member": "Si(110), with one H on each top Si atom, at 7.2 per nm²", "note": "The added atoms lie on the surface, and break none of its back bonds.", "r²SCAN+rVV10": -0.98, "RPBE": -0.78, "rev-vdW-DF2": -0.94, "HSE06": -0.77}], "agreement": {"margin": 0.03, "all methods": {"on_each_member's_sign": {"agree": 2, "disagree": 0}, "on_each_pair's_order": {"agree": 1, "disagree": 0}}, "RPBE against r²SCAN+rVV10": {"on_each_member's_sign": {"agree": 2, "disagree": 0}, "on_each_pair's_order": {"agree": 1, "disagree": 0}, "mean_difference": 0.145, "mean_absolute_difference_as_percent_of_the_mean_size": 22.3, "mean_absolute_difference_in_changes_between_members_as_percent_of_their_mean_size": 16.7}, "rev-vdW-DF2 against r²SCAN+rVV10": {"on_each_member's_sign": {"agree": 2, "disagree": 0}, "on_each_pair's_order": {"agree": 1, "disagree": 0}, "mean_difference": 0.01, "mean_absolute_difference_as_percent_of_the_mean_size": 4.6, "mean_absolute_difference_in_changes_between_members_as_percent_of_their_mean_size": 9.1}, "HSE06 against r²SCAN+rVV10": {"on_each_member's_sign": {"agree": 2, "disagree": 0}, "on_each_pair's_order": {"agree": 1, "disagree": 0}, "mean_difference": 0.21, "mean_absolute_difference_as_percent_of_the_mean_size": 32.3, "mean_absolute_difference_in_changes_between_members_as_percent_of_their_mean_size": 0.0}}}, {"quantity": "the rise of the vacuum level over the slab's inside, in eV", "methods_and_checks": ["r²SCAN+rVV10, on the lowest structures that a search on learned potentials and DFT's relaxations found. A mean or a change counts from the starting surface. RPBE, rev-vdW-DF2 and HSE06 are single points on the r²SCAN+rVV10 structures and lattice, and of those only rev-vdW-DF2 has dispersion. The cell keeps the untreated lattice, so a modified layer can be strained. Energies have no zero-point, thermal or spin–orbit terms, and none is a barrier. Against measurements, r²SCAN+rVV10 overbound atoms on metals by a mean 12% of their bonds (28% for halogens), where RPBE erred by 5%, and its shifts of levels were off by 38%. Both missed our marks. No binding energy was checked on a semiconductor."], "members": [{"member": "Ge(110), with one H on each top Ge atom, at 6.6 per nm²", "r²SCAN+rVV10": 1.9, "RPBE": 1.78, "rev-vdW-DF2": 1.84, "HSE06": 1.99}, {"member": "Si(110), with one H on each top Si atom, at 7.2 per nm²", "r²SCAN+rVV10": 1.28, "RPBE": 1.2, "rev-vdW-DF2": 1.25, "HSE06": 1.37}], "agreement": {"margin": 0.03, "all methods": {"on_each_member's_sign": {"agree": 2, "disagree": 0}, "on_each_pair's_order": {"agree": 1, "disagree": 0}}, "RPBE against r²SCAN+rVV10": {"on_each_member's_sign": {"agree": 2, "disagree": 0}, "on_each_pair's_order": {"agree": 1, "disagree": 0}, "mean_difference": -0.1, "mean_absolute_difference_as_percent_of_the_mean_size": 6.3, "mean_absolute_difference_in_changes_between_members_as_percent_of_their_mean_size": 6.5}, "rev-vdW-DF2 against r²SCAN+rVV10": {"on_each_member's_sign": {"agree": 2, "disagree": 0}, "on_each_pair's_order": {"agree": 1, "disagree": 0}, "mean_difference": -0.045, "mean_absolute_difference_as_percent_of_the_mean_size": 2.8, "mean_absolute_difference_in_changes_between_members_as_percent_of_their_mean_size": 4.8}, "HSE06 against r²SCAN+rVV10": {"on_each_member's_sign": {"agree": 2, "disagree": 0}, "on_each_pair's_order": {"agree": 1, "disagree": 0}, "mean_difference": 0.09, "mean_absolute_difference_as_percent_of_the_mean_size": 5.7, "mean_absolute_difference_in_changes_between_members_as_percent_of_their_mean_size": 0.0}}}]}